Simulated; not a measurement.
{"title": "A matched pair for the selective deposition of Ru: RuCp₂, with no inhibitor, on Ru(0001) and on SiO₂", "precursor": "RuCp₂ [bis(cyclopentadienyl)ruthenium]", "co-reactant": "H₂ [hydrogen]", "series": ["Selective deposition: RuCp₂ [bis(cyclopentadienyl)ruthenium], with no inhibitor, on two surfaces. The first is each member in turn, and the second is amorphous SiO₂ with 4.1 OH per nm²", "Selective deposition: each precursor, with no inhibitor, on two surfaces. The first is bare Ru(0001), and the second is amorphous SiO₂ with 4.1 OH per nm²", "Selective deposition: RuCp₂ [bis(cyclopentadienyl)ruthenium], with no inhibitor, on two surfaces. The first is bare Ru(0001), and the second is each member in turn"], "method": "Plane-wave PAW DFT, on periodic slabs. Learned potentials quenched any glass and proposed the poses and paths, and r²SCAN+rVV10 refined the lowest, so it gives the structures, bond lengths and charges. The other functionals' energies are single points on those structures, with hybrids only where the slab has a gap. A lower pose or path may exist, and only a few sorts of first reaction were searched.", "known_errors": "Such calculations failed our test of whether they predict a measured selectivity. A kinetic rule, which we fixed beforehand, turned their energies into a call of growth on one surface, on the other, or with no selectivity. It was right for 22 of 50 published cases (44%), where always saying “no selectivity” is right for 25. Of the 25 selective cases it got 6 and had 3 backwards, and it called 9 of the other 25 selective. Where all the functionals agreed it was right for 19 of 38. On 24 further cases it got 11, as does that same guess. This tests the slabs, the energies and that rule together, and says nothing of any one energy's accuracy. The simpler comparisons of rates that are given here weren't tested themselves, and neither they nor the methods' agreement should be read as a forecast of whether or where a film grows. Each surface is one small, ideal patch, which is taken to stay as it is. A rate is that of the most reactive site that was found, however scarce, so a face with few such sites can seem as reactive as one with many. Steps, grain boundaries, dirt, later reactions, the precursor's decomposition in the gas and the growth of nuclei are left out, so a ratio of first steps' rates isn't a film's selectivity. This method's transition states missed our check against measurements: r²SCAN+rVV10 put 18 of 19, mostly of small molecules on silicon and metals, lower against the gas than experiments do, and was off by 0.38 eV on average (76% of their mean size, or 3.7 decades in a rate at 250 °C), and rev-vdW-DF2 by 0.30 eV (59%). A second check judged r²SCAN+rVV10's mean errors by pass marks that we fixed beforehand. Its measurements are mostly of small molecules, and its desorptions mostly of weakly bound ones, near 200 K. The 55 free-energy barriers to desorption from metals were 22% off, mostly too high, which passes, but is no better than guessing one value for all (rev-vdW-DF2 was 30% off, mostly too low, and misses). Without Au and Ag r²SCAN+rVV10's error is 32%, which would miss. The 31 on bare oxides and graphite were 18% off, which passes (rev-vdW-DF2 was 29% off, and misses). The 20 prefactors of desorption were 1.5 decades off, mostly too high, which only just passes, but is no better than guessing one value for all. The 16 free-energy barriers to a first reaction on metals were 26% off, mostly too low, which misses (rev-vdW-DF2 was 26% off, mostly too low, and misses). The 14 free-energy barriers to a layer's decomposition on metals were 51% off, mostly too high, which misses, and is no better than guessing one value for all (rev-vdW-DF2 was 50% off, and misses). The worst was four times too high, in a perfect layer that left its fragments no free site, and 3 more layers gave no value. The 10 chances that a precursor reacts at a collision were 4.2 decades off, too high in 8, which misses, and is no better than guessing one value for all (rev-vdW-DF2 was 4.0 decades off, too high in 8, and misses). About half of those references are our estimates from the dose that saturates a face, whereas the calculation is for its best site. The 12 chances that H₂ or CH₄ reacts at a collision with a metal were 1.6 decades off, too high in 12, which passes (rev-vdW-DF2 was 1.0 decades off, too high in 10, and passes). The 43 full layers' densities were 27% off, which misses. On metals the outcome was right for 42 of 43 molecules that react on heating, and 18 of 27 that leave whole, which misses. Another 5 of its slowest cases hadn't ended. No rate was checked for a precursor of Mo, Ru or Hf, on a native oxide, or for any precursor on a layer. The SiO₂ slab isn't in its lowest form. The values here count from the slab as it was prepared, unless they say otherwise.", "definitions": "Energies are electronic ones, in eV, with no zero-point term. A binding energy, a top and a reaction energy count from the surface and the molecule apart, and are negative where they lie lower. A reaction's top is its highest saddle, or what stands in for one, and its products may lie higher still. Its barrier is that top above the whole molecule's bound state, as it's given. No barrier was searched between that state and the gas or a path's start, so the desorption barrier is taken as the binding's size. A reaction's values are those of the site where its path was followed, and its product may lie lower at another. A table of the fastest reaction's rates takes each method's own fastest at each temperature. A star marks what is bound to the surface, and ·H a molecule or ligand that has taken up a hydrogen.", "rates": {"about": "Rates are by transition-state theory, from each named method's energies on r²SCAN+rVV10's structures, with a value for each temperature. The spread is the range of the methods' logarithms. rev-vdW-DF2 and optB88-vdW are close kin, so their agreement shows little. Gases are ideal, with their translation, rigid rotation, symmetry number and spin. Calculated vibrations are r²SCAN+rVV10's harmonic ones, of the whole molecule and of the surface's light atoms that it engages. A small imaginary one counts as real, and any under 50 cm⁻¹ is raised to that. Every site is taken to cover 0.2 nm², to match the calculated one, to ignore its neighbours and to trap each molecule that strikes it while it's empty. Desorption follows from that by detailed balance. “At once” marks a constant over kT/h, about 10¹³ s⁻¹, where this theory fails and no spread is given. A reaction's rate is how fast an unreacted site is converted for good, if that were its only reaction. A product can fall back until its by-product leaves, or until a further step uses it up, which is assumed to take a second. Only the time that a site spends unreacted is counted, so a rate can exceed that step's. An H atom that splits off an arriving molecule on a metal is assumed not to return. The rate includes the wait for a molecule, so it can't exceed the collisions, and methods that all reach that limit may still differ on the barrier. Tunnelling, other conformers and a weakly bound molecule's free gliding are left out, so the spread isn't the whole error. These are single steps on an ideal face, and not rates of growth.", "celsius": [150, 250, 350], "pressures_Pa": {"precursor": 10, "co-reactant": 100}}, "surfaces": {"Ru(0001)": {"is": "bare Ru(0001)", "work_function_eV": {"r²SCAN+rVV10": 5.15}}, "SiO₂": {"is": "amorphous SiO₂ with 4.1 OH per nm²", "note": "This is one patch of 1.5 nm² of one glass, whose sites differ from each other and from other patches'. It has strained small rings, and hollows about 5 Å deep.", "slab's_band_edges_from_the_vacuum_eV": {"r²SCAN+rVV10": {"highest_filled": -8.15, "lowest_empty": -1.93}, "HSE06-D3(BJ)": {"highest_filled": -9.09, "lowest_empty": -1.75}}}}, "precursor_on_the_clean_surfaces": {"Ru(0001)": {"cell": "1.01 nm², 64 atoms before the gas, 3×3 k-points and 510 eV", "doubts": ["Some of these results are doubtful; see the notes after them."], "whole_molecule": {"shortest_distances_Å": {"its Ru to the face's Ru": 2.47, "its C to the face's Ru": 2.13}, "its_most_stretched_bond": "Ru–C, by 111%", "bader_charge_of_the_bound_molecule_e": -0.47, "binding_energy_eV": {"r²SCAN+rVV10": -2.71, "rev-vdW-DF2": -2.33, "optB88-vdW": -2.21, "spread": "0.50 eV (18%)"}, "vibrations": "calculated"}, "fastest_reaction_by_r²SCAN+rVV10_at_250_C": {"equation": "RuCp₂ → C₁₀H₉Ru* + H*, by C–H scission", "doubts": ["Some of these results are doubtful; see the notes after them."], "sort": "scission of one of its C–H bonds", "lengths_at_its_top_Å": {"C–H, parting": 1.55}, "bader_charge_of_the_gas's_atoms_at_its_end_e": -0.76, "vibrations": "calculated", "log10_prefactor_per_second_at_250_C": 12.5, "notes_on_the_results": {"doubts": ["By r²SCAN+rVV10 at 250 °C its H could return within a second, so its rate holds only if that H is carried off."]}}, "log10_rate_of_the_fastest_reaction_per_site_per_second": {"r²SCAN+rVV10": [4.2, 4.2, 4.1], "rev-vdW-DF2": [4.2, 4.2, 4.1], "optB88-vdW": [4.2, 4.2, 4.1], "spread": [0.0, 0.0, 0.0]}, "notes_on_the_results": {"doubts": ["The bound molecule comes within 2.9 Å of its periodic image, so its energy includes that contact.", "The bound molecule has a bond far longer than in the gas (Ru–C, by 111%), so it's only loosely called whole. Its binding, and the barriers that count from it, are those of a molecule that has already opened or partly come apart."]}}}, "co_reactant_on_the_clean_surface": {"Ru(0001)": {"cell": "1.01 nm², 64 atoms before the gas, 3×3 k-points and 510 eV", "doubts": ["Some of these results are doubtful; see the notes after them."], "whole_molecule": {"shortest_distances_Å": {"its H to the face's Ru": 1.7}, "its_most_stretched_bond": "H–H, by 28%", "bader_charge_of_the_bound_molecule_e": -0.07, "binding_energy_eV": {"r²SCAN+rVV10": -0.68, "rev-vdW-DF2": -0.51, "optB88-vdW": -0.43, "spread": "0.25 eV (37%)"}, "vibrations": "calculated", "desorption": {"log10_prefactor_per_second_at_250_C": 14.7, "log10_rate_constant_per_second": {"r²SCAN+rVV10": [7.1, 8.5, 9.5], "rev-vdW-DF2": [9.1, 10.2, 10.9], "optB88-vdW": [10.1, 11.0, 11.6], "spread": [3.0, 2.5, 2.1]}}}, "fastest_reaction_by_r²SCAN+rVV10_at_250_C": {"equation": "H₂ → H* + H*", "doubts": ["Some of these results are doubtful; see the notes after them."], "sort": "scission of its H–H bond", "lengths_at_its_top_Å": {"H–H, parting": 1.17}, "bader_charge_of_the_gas's_atoms_at_its_end_e": -0.56, "barrier_eV": {"r²SCAN+rVV10": 0.02, "rev-vdW-DF2": 0.03, "optB88-vdW": 0.04, "spread": "0.02 eV"}, "top_eV": {"r²SCAN+rVV10": -0.66, "rev-vdW-DF2": -0.48, "optB88-vdW": -0.38, "spread": "0.28 eV (42%)"}, "reaction_energy_eV": {"r²SCAN+rVV10": -1.38, "rev-vdW-DF2": -1.17, "optB88-vdW": -1.04, "spread": "0.34 eV (25%)"}, "vibrations": "calculated", "notes_on_the_results": {"doubts": ["By r²SCAN+rVV10 at 250 °C its H could return within a second, so its rate holds only if that H is carried off."]}}, "log10_rate_of_the_fastest_reaction_per_site_per_second": {"r²SCAN+rVV10": [6.3, 6.2, 6.2], "rev-vdW-DF2": [6.3, 6.2, 6.2], "optB88-vdW": [6.3, 6.2, 6.2], "spread": [0.0, 0.0, 0.0]}, "notes_on_the_results": {"doubts": ["The bound molecule has a bond far longer than in the gas (H–H, by 28%), so it's only loosely called whole."]}}}, "co_reactant_on_what_the_precursor_leaves_at_250_C": {"SiO₂": {"the_fragment": "It's the product of O–H* + RuCp₂ → O–Ru(C₅H₅)* + CpH. The fragment is taken as given. An atom that is called the face's may be the fragment's.", "cell": "1.45 nm², 111 atoms before the gas, 1×1 k-points and 540 eV", "whole_molecule": {"shortest_distances_Å": {"its H to the face's Ru": 1.76}, "its_most_stretched_bond": "H–H, by 13%", "bader_charge_of_the_bound_molecule_e": -0.02, "binding_energy_eV": {"r²SCAN+rVV10": -0.39, "rev-vdW-DF2": -0.32, "optB88-vdW": -0.32, "HSE06-D3(BJ)": -0.38, "ωB97M-V": -0.4, "spread": "0.08 eV (21%)"}, "vibrations": "calculated", "desorption": {"log10_prefactor_per_second_at_250_C": 15.2, "log10_rate_constant_per_second": {"r²SCAN+rVV10": [11.8, 12.4, 12.9], "rev-vdW-DF2": [12.6, "at once", "at once"], "optB88-vdW": [12.6, "at once", "at once"], "HSE06-D3(BJ)": [11.9, 12.5, 13.0], "ωB97M-V": [11.7, 12.3, 12.8], "spread": [0.9, null, null]}}}, "fastest_reaction_by_r²SCAN+rVV10_at_250_C": {"equation": "Ru(C₅H₅)* + H₂ → RuH* + CpH", "doubts": ["Some of these results are doubtful; see the notes after them."], "sort": "transfer of its hydrogen to the fragment's C₅H₅", "lengths_at_its_top_Å": {"H–H, parting": 3.1, "H–C, forming": 1.1, "Ru–H, forming": 1.58}, "barrier_eV": {"r²SCAN+rVV10": 1.33, "rev-vdW-DF2": 1.29, "optB88-vdW": 1.24, "HSE06-D3(BJ)": 1.42, "ωB97M-V": 1.52, "spread": "0.28 eV (21%)"}, "top_eV": {"r²SCAN+rVV10": 0.94, "rev-vdW-DF2": 0.97, "optB88-vdW": 0.92, "HSE06-D3(BJ)": 1.04, "ωB97M-V": 1.13, "spread": "0.21 eV (22%)"}, "reaction_energy_with_the_by_product_in_the_gas_eV": {"r²SCAN+rVV10": 4.0, "rev-vdW-DF2": 4.14, "optB88-vdW": 4.1, "HSE06-D3(BJ)": 3.87, "ωB97M-V": 3.74, "spread": "0.40 eV (10%)"}, "the_same_with_the_product_settled_to_a_lower_form_which_the_rates_do_not_use_eV": {"r²SCAN+rVV10": 2.6, "rev-vdW-DF2": 2.95, "optB88-vdW": 2.92, "HSE06-D3(BJ)": 2.49, "ωB97M-V": 2.49, "spread": "0.46 eV (18%)"}, "desorption_barrier_of_the_by_product_eV": {"r²SCAN+rVV10": 4.0, "rev-vdW-DF2": 4.05, "optB88-vdW": 4.04, "HSE06-D3(BJ)": 3.75, "ωB97M-V": 3.51, "spread": "0.54 eV (14%)"}, "vibrations": "calculated", "log10_prefactor_per_second_at_250_C": 12.4, "notes_on_the_results": {"doubts": ["By r²SCAN+rVV10 at 250 °C its product mostly falls back, so its rate rests on the assumed further step, and would be higher if that is quicker.", "Another proposed path, which might be lower, came to nothing in DFT."]}}, "log10_rate_of_the_fastest_reaction_per_site_per_second": {"r²SCAN+rVV10": [-12.3, -11.9, -11.7], "rev-vdW-DF2": [-13.2, -12.7, -12.3], "optB88-vdW": [-12.9, -12.4, -12.1], "HSE06-D3(BJ)": [-13.6, -12.9, -12.5], "ωB97M-V": [-15.0, -14.1, -13.5], "spread": [2.7, 2.2, 1.8]}, "other_reactions": [{"equation": "Ru(C₅H₅)* + H₂ → RuH(C₅H₅)* + H*, with that H on an atom that held the fragment", "r²SCAN+rVV10": {"top_eV": 0.51, "reaction_energy_eV": 0.4}, "notes_on_the_results": {"doubts": ["At 250 °C its product mostly falls back."]}}]}}, "comparison": {"about": "These are calculated steps on ideal slabs, and no forecast of whether or where a film grows, even where the methods agree. A rule that we built on such steps called 22 of 50 published cases of selective deposition rightly (44%), where always saying “no selectivity” gets 25. What follows comes from the same states as the rates above. The precursor's uptake is how often an empty site gains it for at least a second. Where the bound molecule stays that long, every collision is assumed to count, less any that a calculated saddle before that state turns back. Otherwise it's the collisions times the chance of its likeliest reaction that leaves its central atom there. It has a range where a product can fall back or carry that atom off, or where the whole molecule, if it ignored its neighbours, would fill most sites but leaves within a second, as the further step that uses that state up takes a second or no time. Where r²SCAN+rVV10 has a by-product leave within that second, its calculated exit is the further step, and gives no range.", "log10_of_the_precursor's_uptake_on_Ru(0001)_over_that_on_SiO₂": {"r²SCAN+rVV10": ["12.3 to 17.2", 14.6, 12.2], "rev-vdW-DF2": ["13.1 to 17.4", 14.6, 12.2], "optB88-vdW": ["8.4 to 13.1", 11.6, 9.7], "spread": [4.7, 3.0, 2.5]}, "at_250_C": "By r²SCAN+rVV10, on Ru(0001) the precursor binds by 2.7 eV and stays, and is assumed to be taken up at every collision, which is an upper limit, as any barrier on its way in is left out. On Ru(0001) its bound state already has a bond far longer than in the gas, and so is partly reacted. On SiO₂ the precursor is taken up by reacting (O–H* + RuCp₂ → O–Ru(C₅H₅)* + CpH), at under 10^-10 s⁻¹. Its calculated uptake is at least tenfold faster on Ru(0001) by all 3 methods."}}